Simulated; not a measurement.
{"formula": "SrHg3", "space_group": "P6_3/mmc", "property": "surface energy and work function", "of": {"face": "(0 0 0 1)", "termination": "SrHg3, with SrHg3 at 2.56 Å beneath it as cut"}, "method": {"name": "r²SCAN on a slab", "program": "dft", "known_error": "In our r²SCAN tests, work functions were 0.2 eV too low on average and up to 0.7 (37 faces of 16 crystals), and five elements' mean surface energies within 21% of measurement; compounds' are untested."}, "notes": ["The surface stress is rough: in our test on one face of a metal, it went from 0.8 to 1.9 N/m with the mesh and the thickness.", "The cut breaks 14.1 Hg–Hg (3.18 Å) and 14.1 Sr–Hg (3.36 Å) bonds per nm², for the two new faces together.", "The slab is bare and stoichiometric. A learned potential (PET-OMat) chose its cut and starting positions, from which r²SCAN relaxed it. A reconstruction may have been missed, and no other thickness was tried.", "The values leave out spin–orbit coupling."], "structure": {"cell": {"a": 7.013, "c": 5.124}, "sites": [["Sr", "2c", "1/3", "2/3", 0.25], ["Hg", "6h", 0.8453, 0.6906, 0.25]], "relaxed_in": "r²SCAN", "starting_structure": "a calculated one from the Materials Project", "slab": {"atoms": 24, "thickness_A": 15.4, "surface_cell": {"a": 7.01, "b": 7.01, "gamma": 120.0}}}, "values": {"surface_energy_J_per_m2": 0.5, "work_function_eV": 3.52, "tensile_surface_stress_averaged_over_directions_N_per_m": 1.1, "outer_atoms_move_out_from_slab_middle_A": {"Sr": -0.06, "Hg": 0.19}}, "ground_state": {"method": "r²SCAN", "program": "dft", "energy_above_hull_meV_per_atom": 0, "magnetic_order": "none"}, "run_times": {"this_property": ["The learned potential PET-OMat, first guess at the structure, which DFT may not use (8 atoms): 8 s on 4 vCPUs (AMD EPYC).", "The learned potential PET-OMat, screening and relaxations of candidate slabs, 3 runs (at most 112 atoms): from 19 s (1 face) to 2.3 min (12 faces) on 16 vCPUs (Intel Xeon), summing to 3.0 min.", "r²SCAN relaxation in a fixed cell, 5 runs (24 atoms, cell with vacuum): from 19 s (36 k-points, 4 steps) to 59 s (36 k-points, 6 steps) on 16 vCPUs (AMD EPYC), summing to 3.6 min.", "r²SCAN single point, 5 runs (24 atoms, cell with vacuum): from 15 s to 40 s (both of those: 64 k-points) on 16 vCPUs (AMD EPYC), summing to 2.7 min.", "r²SCAN single point, 3 runs (8 atoms): from 18 s (832 k-points) to 65 s (1,088 k-points) on 4 vCPUs (AMD EPYC), summing to 2.4 min.", "Together these used 2.7 vCPU-hours.", "These runs were for 5 cuts of its faces together."]}}